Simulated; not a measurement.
{"formula": "NiRh4Ir7", "space_group": "P-1", "property": "Bader charges", "method": {"name": "r²SCAN, with Bader's analysis of the density", "program": "our DFT code", "known_error": "In our tests on over 100 crystals, our DFT code's and VASP's mean charges of an element differed by 0.01 e in the median, and by about 0.3 e at most, in perchlorates, where our DFT code's match a calculation with all the electrons."}, "notes": ["Sites are numbered by element in the order of the structure's list, and are given only where an element's atoms differ by 0.05 e or more.", "A Bader charge is not an oxidation state: in a salt it's usually smaller, and in an alloy it also counts how the atoms share the space.", "Our own script averages the atoms' charges, and gives any maximum of the density on a bond between two like atoms of a non-metal or metalloid to those atoms.", "Electrons between the atoms, as in an electride, count as an atom's unless the density has a maximum there.", "The values leave out spin–orbit coupling.", "The remaining notes are on the crystal's structure and ground state.", "r²SCAN can give a metal moments that are too large, or that the real one lacks, and can choose the wrong order."], "structure": {"cell": {"a": 4.662, "b": 5.401, "c": 6.771, "alpha": 90.06, "beta": 76.62, "gamma": 89.94}, "sites": [["Ni", "1a", 0, 0, 0], ["Rh", "2i", 0.2235, 0.4994, 0.3292], ["Rh", "2i", 0.2775, 0.2483, 0.6703], ["Ir", "1c", 0, 0.5, 0], ["Ir", "2i", 0.2201, 0.0012, 0.3313], ["Ir", "2i", 0.2748, 0.7546, 0.6705], ["Ir", "2i", 0.4963, 0.7531, 0.9984]], "relaxed_in": "r²SCAN", "starting_structure": "a calculated one from the Alexandria database"}, "values": {"mean_charges_e": {"Ni": 0.41, "Rh": 0.07, "Ir": -0.1}, "charges_of_unlike_sites_e": {"Ir1": -0.05, "Ir2": -0.11, "Ir3": -0.12, "Ir4": -0.08}, "mean_basin_volumes_Å3": {"Ni": 9.6, "Rh": 13.2, "Ir": 14.8}}, "ground_state": {"method": "r²SCAN", "program": "our DFT code", "energy_above_hull_meV_per_atom": 51, "magnetic_order": "ferromagnetic"}, "run_times": {"this_property": ["Our DFT code, r²SCAN single point with Bader charges (12 atoms, 576 k-points, spin-polarised): 2.1 min on 16 vCPUs (AMD EPYC)."]}}